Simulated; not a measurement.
{"formula": "Ba4AgAuO6", "space_group": "Cmcm", "property": "point defect", "of": {"defect": "interstitial Au"}, "method": {"name": "r²SCAN supercell at one k-point, searched from several starting structures in PBEsol, relaxed in VASP, given its energies by single points in our DFT code, corrected for its size, and set against HSE06's band edges", "program": "VASP 6.6.1 for the supercells' structures, with our DFT code for their energies, our DFT code for the band edges and the permittivity, and pydefect 0.10.1 for the correction", "known_error": "This sort of defect wasn't checked systematically, but donors' levels deeper than 0.1 eV were 0.4 eV from measured ones on average, and anion vacancies' 0.6 eV; formation energies were 0.5 eV off for Schottky and Frenkel pairs, nearly all in halides, and a like calculation of neutral oxygen vacancies was 0.8 eV off. All those tests but the oxygen vacancies' had VASP's energies for the supercells, and not our DFT code's. The cells weren't relaxed again in our DFT code, which would usually change the energies only slightly. A capture's relaxation and emission peak are more sensitive to that."}, "notes": ["Charges from +3 to −3 were calculated, in a supercell of 72 atoms whose images lie 10.9 Å apart. There, at one mean-value k-point, away from Γ, VASP relaxed 15 defect structures with PBEsol, and then, with r²SCAN, the best at each charge that the defect held. A relaxation stops, often at its first step in the second functional, once it is predicted to gain under 4 meV more in the first or 8 meV in the second, and that gain is counted. One that runs out of steps may have up to 50 meV left. The size correction (after Kumagai and Oba) uses a static permittivity of 12 to 20 by axis.", "Where Au has a partly filled d or f shell, its levels are less sure, since r²SCAN misplaces such a shell.", "O₂ is taken as no richer than at 1000 K and 1 bar, and all else is at 0 K.", "The remaining notes are on the crystal's structure and ground state.", "r²SCAN puts Cu's and Ag's filled d levels too high, so such a compound's gap is typically 0.8 to 1.5 eV too narrow, and can close."], "caution": "Some of these results are doubtful; see the notes after them.", "values": {"host_band_gap_eV": 3.06, "stable_charges": [1, 0, -1], "further_charges_may_be_stable": true, "transition_levels": [{"charges": "+1/0", "above_valence_band_eV": 2.07, "below_conduction_band_eV": 0.99}, {"charges": "0/-1", "above_valence_band_eV": null, "below_conduction_band_eV": null}], "formation_energy_with_fermi_level_at_valence_band_top_eV": {"+1": 1.34, "0": 3.42, "-1": 5.54}, "formation_energy_with_fermi_level_in_mid_gap_eV": 2.88, "growth_for_these_energies": {"favours_the_defect": "most", "chemical_potentials_from_elements_at_0_K_eV": {"Au": -0.12}, "in_equilibrium_with": ["solid Ag₄Au₃ from Alexandria", "solid Ba₂AuO₃ (structure by analogy)"]}, "opposite_growth": {"chemical_potentials_from_elements_at_0_K_eV": {"Au": -0.66}, "in_equilibrium_with": ["O₂ gas at 1000 K and 1 bar", "solid Ba₂AgO₃ (structure by analogy)", "solid Ba₉Au₂O₁₂ from the Materials Project"], "adds_to_formation_energy_eV": 0.54}, "unpaired_electrons": {"+1": 0, "0": 1, "-1": 0}, "capture_of_a_carrier": {"charge_before": 0, "captures": "hole", "zero_phonon_line_eV": 2.07, "relaxation_energy_eV": 1.04, "mean_phonon_energy_meV": 42, "huang_rhys_factor": 25.1, "classical_barrier_to_nonradiative_capture_eV": 0.25, "emission_peak_if_radiative_eV": 1.03, "emission_width_at_300_K_eV": 0.6}}, "structure": {"cell": {"a": 13.258, "b": 5.807, "c": 11.431}, "sites": [["Ag", "4c", 0, 0.4052, 0.25], ["Ba", "8e", 0.3536, 0, 0], ["Ba", "8g", 0.1457, 0.9338, 0.25], ["Au", "4a", 0, 0, 0], ["O", "8e", 0.1538, 0, 0], ["O", "8f", 0, 0.27, 0.6089], ["O", "8g", 0.1598, 0.4022, 0.25]], "relaxed_in": "r²SCAN", "starting_structure": "a measured one from the Crystallography Open Database"}, "ground_state": {"method": "r²SCAN", "program": "our DFT code", "energy_above_hull_meV_per_atom": 0, "magnetic_order": "none"}, "notes_on_the_results": {"notes": ["Aligned by the mean electrostatic potential, HSE06's valence-band top lies 0.54 eV below r²SCAN's, and its conduction-band bottom 0.34 eV above r²SCAN's, whose gap is 2.18 eV with the supercell's settings. These values leave out spin–orbit coupling, which hardly changes the ground state's gap. Unless it is said below, a deep level stays put while those edges move, so its depth changes by that edge's shift.", "The formation energies and levels are from single points in our DFT code with r²SCAN, at the same k-point, on the structures that VASP relaxed: the perfect cell's and the defect's at charges of +1, 0, −1, −2 and −3. The elements' energies are our DFT code's too, as the chemical potentials are. The structures, the spins, the orbitals that decide which states count and the relaxation that follows a capture are VASP's. So are r²SCAN's own gap and band edges above, and the energy by which the perfect crystal traps a carrier, which therefore compares only roughly with the energies here.", "At a charge of +1, it has 2 O at 1.99 to 2.05 Å, and 2 Ba atoms have moved 0.7 Å away from it. At a charge of 0, with one unpaired electron and 64% of the atoms' spin on one Au and one O, it has 2 O at 2.03 Å. At a charge of −1, it has 2 O at 2.01 to 2.06 Å, and 2 Ba atoms have moved 0.7 to 0.8 Å away from it. At a charge of −3, it has 2 O at 2.02 to 2.06 Å, and one Ba atom has moved 0.9 Å away from it.", "From its element at 0 K, whatever else that would form, it costs 0.12 eV less.", "At a charge of 0 the defect can capture a hole from the valence-band top, which frees 2.07 eV. The atoms then move, by 3.8 amu^½ Å in mass-weighted distance, and give 1.04 eV to phonons, so the emission peaks at 1.03 eV. Of that relaxation, 0.19 eV is the correction for the cell's size, mostly for the ions' polarisation beyond it. The motion and its forces are only those within the cell. By the forces that set off that motion, the phonons' mean energy is 42 meV, and so the Huang–Rhys factor is 25. That makes the band 0.49 eV wide at half its height in the cold, and 0.60 eV at 300 K. The two states' parabolas cross 0.25 eV up, which is the classical barrier to capture without light. Any error in HSE06's gap passes into these energies. Stiff modes rule the phonons' mean energy, so the Huang–Rhys factor is a lower bound. This isn't the light of a transition within Au's own d or f shells, which wasn't calculated. In our tests in GaN, this method's emission peaks were 0.15 to 0.9 eV too low.", "At a charge of −3, but for the move of the conduction-band bottom to HSE06's, electrons are bound hardly more deeply than in the perfect crystal, if at all, and may lie on the host. So that charge isn't counted. Whether a charge more negative than −1 is stable isn't known, since that turns on an energy that this method can't give.", "By this method, the last electron at a charge of −1 is bound hardly more deeply, if at all, than one that traps itself in the perfect crystal, which gains 0.78 eV with its self-interaction avoided. So it may belong or pass to the host, and that charge may not be stable. The charge 0 is stable by only 0.03 eV, which is within this method's error, so it may not be stable at all. Each charge's spin was chosen at a k-point that splits degenerate levels, and in PBEsol unless another came close there, so a higher one may be the true one. Only its likeliest places were calculated, so a lower one may have been missed. Only the nearest neighbours are listed, so longer bonds may be left out. HSE06 often makes so wide a gap too narrow, by a few tenths of an eV or, in the widest, by over 2 eV, so levels may lie further from one edge or both than is given, and one just inside the true gap may be missed. The edges' error also passes into the formation energies of charged states, and of those with a shallow or localised carrier.", "At one or more charges, the potentials at the distant atoms, on which the correction for the supercell's size is aligned, disagree among themselves. So that correction is unusually uncertain there, and the values that it's likeliest to spoil aren't given."]}, "run_times": {"this_property": ["Our DFT code, r²SCAN single point (24 atoms, 24 k-points): 23 s on 4 vCPUs (AMD EPYC).", "Our DFT code, HSE06 single point with band energies (24 atoms, 24 k-points, bands at 5 k-points): 4.9 min on 16 vCPUs (AMD EPYC).", "Our DFT code, r²SCAN single point with band energies (24 atoms, 75 k-points, bands at 4 k-points): 11 s on 16 vCPUs (AMD EPYC).", "Our DFT code, r²SCAN DFPT Γ-point phonons, permittivity and Born charges with their ground state (24 atoms, 40 k-points, further k-points of its own for the field's response): 8.4 min on 16 vCPUs (Intel Xeon).", "pydefect, finite-size charge corrections, 19 runs: 1 to 4 s each on 4 vCPUs (AMD EPYC), summing to 48 s.", "Our DFT code, r²SCAN single point, 6 runs (1 k-point): from 29 s (72 atoms) to 3.1 min (73 atoms, spin-polarised) on 4 vCPUs (Intel Xeon), summing to 11 min.", "Its runs, timed or not, include those on the perfect crystal, and any on an element, but not those behind its hull of competing phases."]}}